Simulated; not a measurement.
{"formula": "BaAg2OsBr8", "space_group": "P-1", "property": "altermagnetism and spin splitting", "method": {"name": "r²SCAN+rVV10", "program": "dft", "known_error": "Its classing of a given order agreed with a second analysis for all 137 antiferromagnets in our tests, so it is as sure as the calculated order and structure."}, "notes": ["These values belong to the calculated collinear order, which may well not be the real one, and another order would have others.", "The values leave out spin–orbit coupling.", "The remaining notes are on the crystal's structure and ground state.", "Without a U, the gap in r²SCAN+rVV10 of a compound with moments on an open d shell can be several times too narrow.", "The magnetic orders were compared without spin–orbit coupling, which is strong on Os, and can change which is lowest.", "r²SCAN+rVV10 can choose the wrong magnetic order, or give one to a crystal that really has none."], "values": {"is_altermagnet": false, "largest_spin_moment_within_a_sphere_μB": 1.13}, "structure": {"cell": {"a": 6.193, "b": 6.652, "c": 8.912, "alpha": 90.05, "beta": 90.6, "gamma": 110.29}, "sites": [["Ag", "2i", 0.0123, 0.5108, 0.2307], ["Ba", "1a", 0, 0, 0], ["Os", "1b", 0, 0, 0.5], ["Br", "2i", 0.2277, 0.7642, 0.4978], ["Br", "2i", 0.2576, 0.2341, 0.3061], ["Br", "2i", 0.2612, 0.2319, 0.6979], ["Br", "2i", 0.3052, 0.6939, 0.994]], "relaxed_in": "r²SCAN+rVV10", "starting_structure": "a calculated one from the Alexandria database"}, "ground_state": {"method": "r²SCAN+rVV10", "program": "dft", "energy_above_hull_meV_per_atom": 50, "magnetic_order": "antiferromagnetic"}, "notes_on_the_results": {"notes": ["In the calculated order, spins are opposed in all of the Os–Os pairs at 6.19 Å and in all at 6.65 Å. The real crystal's pattern can be another.", "It isn't an altermagnet, since a translation takes one spin's atoms to the other's, which makes the two spins' bands the same at every k-point. None of the orders that were searched is one."]}}